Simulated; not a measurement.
{"formula": "C7H9N2NaO6", "space_group": "P-1", "property": "Bader charges", "method": {"name": "r²SCAN+rVV10, with Bader's analysis of the density", "program": "our DFT code", "known_error": "In our tests on over 100 crystals, our DFT code's and VASP's mean charges of an element differed by 0.01 e in the median, and by about 0.3 e at most, in perchlorates, where our DFT code's match a calculation with all the electrons."}, "notes": ["Sites are numbered by element in the order of the structure's list, and are given only where an element's atoms differ by 0.05 e or more.", "A Bader charge is not an oxidation state: in a salt it's usually smaller, and in an alloy it also counts how the atoms share the space.", "Our own script averages the atoms' charges, and gives any maximum of the density on a bond between two like atoms of a non-metal or metalloid to those atoms.", "The remaining notes are on the crystal's structure and ground state.", "The gap in r²SCAN+rVV10 is typically 20 to 30% too narrow, by our tests."], "structure": {"cell": {"a": 6.45, "b": 6.84, "c": 11.637, "alpha": 74.85, "beta": 85.62, "gamma": 66.86}, "sites": [["Na", "2i", 0.2262, 0.0805, 0.4406], ["C", "2i", 0.2091, 0.2002, 0.9507], ["C", "2i", 0.2291, 0.0363, 0.053], ["C", "2i", 0.2475, 0.1495, 0.8397], ["C", "2i", 0.2831, 0.8182, 0.0526], ["C", "2i", 0.3053, 0.9286, 0.8367], ["C", "2i", 0.3182, 0.7702, 0.9429], ["C", "2i", 0.3674, 0.8538, 0.7242], ["O", "2i", 0.1376, 0.2894, 0.1668], ["O", "2i", 0.163, 0.7546, 0.5199], ["O", "2i", 0.2118, 0.95, 0.2582], ["O", "2i", 0.2106, 0.4521, 0.3957], ["O", "2i", 0.3972, 0.6568, 0.7291], ["O", "2i", 0.3944, 0.985, 0.6314], ["N", "2i", 0.1903, 0.0962, 0.1665], ["N", "2i", 0.222, 0.3156, 0.7387], ["H", "2i", 0.0799, 0.535, 0.3407], ["H", "2i", 0.1628, 0.3678, 0.9557], ["H", "2i", 0.1914, 0.6388, 0.4785], ["H", "2i", 0.2659, 0.6922, 0.5892], ["H", "2i", 0.2468, 0.4468, 0.7506], ["H", "2i", 0.2988, 0.6935, 0.1345], ["H", "2i", 0.3004, 0.2579, 0.668], ["H", "2i", 0.3448, 0.435, 0.347], ["H", "2i", 0.3602, 0.6041, 0.9363]], "relaxed_in": "r²SCAN+rVV10", "starting_structure": "a measured one from the Crystallography Open Database"}, "values": {"mean_charges_e": {"Na": 0.9, "C": 0.34, "O": -1.02, "N": -0.46, "H": 0.42}, "charges_of_unlike_sites_e": {"C1": 0.02, "C2": 0.21, "C3": 0.49, "C4": 0.01, "C5": -0.03, "C6": -0.02, "C7": 1.72, "O1": -0.5, "O2": -1.29, "O3": -0.5, "O4": -1.25, "O5": -1.28, "O6": -1.29, "N1": 0.35, "N2": -1.26, "H1": 0.61, "H2": 0.11, "H3": 0.63, "H4": 0.61, "H5": 0.47, "H6": 0.12, "H7": 0.48, "H8": 0.62, "H9": 0.08}, "mean_basin_volumes_Å3": {"Na": 8.6, "C": 8.6, "O": 17.4, "N": 11.0, "H": 3.4}}, "ground_state": {"method": "r²SCAN+rVV10", "program": "our DFT code", "energy_above_hull_meV_per_atom": 259, "magnetic_order": "none"}, "notes_on_the_results": {"notes": ["The remaining notes are on the crystal's structure and ground state.", "Its volume ends 5% smaller than in the measured structure from which it began. The calculation leaves out thermal and zero-point expansion."]}, "run_times": {"this_property": ["Our DFT code, r²SCAN+rVV10 single point with Bader charges (50 atoms, 90 k-points): 37 s on 16 vCPUs (AMD EPYC)."]}}